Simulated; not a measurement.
{"material": "Ru₂B₃ on CdSe(000-1)", "family": "metallic compounds on III–V and II–VI semiconductors", "design": {"semiconductor": "CdSe", "face": "(000-1)", "contact": "Ru2B3"}, "name": "Ru₂B₃ on CdSe(000-1)", "semiconductor": "CdSe", "semiconductor_face": "(000-1)", "contact": "Ru2B3", "contact_structure": "relaxed from COD 1510952", "contact_space_group": "P6_3/mmc", "spin": "none, so any magnetic order is left out", "terminating_element": null, "segregated_element": null, "method": "Periodic cells of alternating semiconductor and contact, each with two interfaces and its own orientation of the contact, which takes the strain. The learned potential PET-MAD chose each cell's endings and arrangement. Our DFT code then relaxed all but the semiconductor's middle in r²SCAN (PAW, 480 eV). A barrier joins r²SCAN's Fermi level to the bulk's HSE06 band edges through the electrostatic potential in that middle, with spin–orbit coupling in the valence edge. It is the named face's, and the interface energy is the mean of that face's and the opposite one's. The interface energy is against the bulk semiconductor and the strained contact, whose strain energy is the learned potential's, at the chemical potentials given, which are in the middle of any range that is left free, and against the pure element for any added atoms. That with no reservoir has each cell at the potentials that favour it least, of those that the two crystals allow. A relaxation has settled once its forces are under 0.12 eV/Å and the next step promises under 0.03 eV, or once they are under 0.35 eV/Å and two steps have gained under 0.03 eV.", "check_against_measurements": {"summary": "This method failed its comparison with measurements on such contacts. Against 47 published barriers of cleanly laid contacts on III–V crystals, nearly all pure metals and two on an antimony-covered face, it was 0.30 eV off (root mean square), and 0.19 eV too low on average. The difference between two contacts on one crystal was 0.22 eV off, which is worse than the 0.17 eV of predicting none, though the difference between two semiconductors under one metal did beat that. These compounds, the ordered alloys and interface energies are unchecked. So these values are this method's, and aren't known to be a real contact's.", "properties": {}}, "notes": ["on this polar face the barrier is rough, as the potential's slope in the semiconductor's middle is followed in a straight line to the face", "every interface is clean and at 0 K; the search lets the outer 3 to 4 Å of each crystal mix, which for a reactive metal can take up most or all of the contact, as that may be only 11 Å thick", "the search is short and can miss the lowest arrangement, and the barriers have no image lowering or band bending", "the k-mesh is shifted to leave out the zone's centre, so states at a band's very edge aren't sampled; a negative barrier means that the Fermi level lies in the band, and its size is rough", "VASP supplied the band edges' small steps from the k-mesh to the true extrema, and the spin–orbit shift", "the search could add or remove outer atoms, so the element that meets the contact needn't be the one that usually ends this face", "the comparison with measurements above has no II–VI crystal; in a separate one, electron barriers on ZnS, ZnTe and CdTe were nearly 0.4 eV too low"], "caution": "Some of these results are doubtful; see the notes after them.", "electron_barrier_eV": -0.06, "hole_barrier_eV": 1.48, "hse06_band_gap_eV": 1.41, "interface_energy_J_per_m2": 1.06, "interface_energy_with_no_reservoir_J_per_m2": 1.72, "values_are": "means over the cells", "cells_without_a_result": 0, "barrier_standard_error_eV": 0.1, "barrier_standard_error_is": "from the 0.14 eV by which such a contact's cells usually scatter", "chemical_potentials_against_the_elements_eV": {"Cd": -0.76, "Se": -0.76, "Ru": -0.45, "B": -0.3}, "cells": [{"contact_face": "(0001)", "contact_strains_percent": [-0.4, -0.4], "area_angstrom2": 65.4, "formula": "B99Cd28Ru72Se31", "electron_barrier_eV": 0.01, "hole_barrier_eV": 1.4, "interface_energy_J_per_m2": 1.12, "rough_electron_barrier_at_the_opposite_face_eV": -0.33, "k_mesh": [4, 4, 1], "largest_force_eV_per_angstrom": 0.078, "relaxation_settled": true, "thickest_mixed_layer_angstrom": 0.0, "contact_atoms": 171, "contact_atoms_over_3.6_angstrom_from_the_semiconductors": 148, "structure_from_the_learned_potential": {"lattice_angstrom": [[8.692, 0.0, 0.0], [4.346, 7.528, 0.0], [4.654, 3.471, 50.865]], "species": ["B", "B", "B", "B", "B", "B", "B", "B", "B", "B", "B", "B", "B", "B", "B", "B", "B", "B", "Ru", "Ru", "Ru", "Ru", "Ru", "Ru", "Ru", "Ru", "Ru", "Se", "Se", "Se", "Se", "Cd", "Cd", "Cd", "Cd", "Se", "Se", "Se", "Se", "Cd", "Cd", "Cd", "Cd", "Se", "Se", "Se", "Se", "Cd", "Cd", "Cd", "Cd", "Se", "Se", "Se", "Se", "Cd", "Cd", "Cd", "Cd", "Se", "Se", "Se", "Se", "Cd", "Cd", "Cd", "Cd", "Se", "Se", "Se", "Se", "Cd", "Cd", "Cd", "Cd", "Se", "Se", "Se", "Se", "Cd", "Cd", "Cd", "Cd", "Se", "Se", "Se", "Ru", "Ru", "Ru", "Ru", "Ru", "Ru", "Ru", "Ru", "Ru", "B", "B", "B", "B", "B", "B", "B", "B", "B", "B", "B", "B", "B", "B", "B", "B", "B", "B", "Ru", "Ru", "Ru", "Ru", "Ru", "Ru", "Ru", "Ru", "Ru", "B", "B", "B", "B", "B", "B", "B", "B", "B", "Ru", "Ru", "Ru", "Ru", "Ru", "Ru", "Ru", "Ru", "Ru", "B", "B", "B", "B", "B", "B", "B", "B", "B", "B", "B", "B", "B", "B", "B", "B", "B", "B", "Ru", "Ru", "Ru", "Ru", "Ru", "Ru", "Ru", "Ru", "Ru", "B", "B", "B", "B", "B", "B", "B", "B", "B", "Ru", "Ru", "Ru", "Ru", "Ru", "Ru", "Ru", "Ru", "Ru", "B", "B", "B", "B", "B", "B", "B", "B", "B", "B", "B", "B", "B", "B", "B", "B", "B", "B", "Ru", "Ru", "Ru", "Ru", "Ru", "Ru", "Ru", "Ru", "Ru", "B", "B", "B", "B", "B", "B", "B", "B", "B", "Ru", "Ru", "Ru", "Ru", "Ru", "Ru", "Ru", "Ru", "Ru"], "cartesian_positions_angstrom": [[4.338, 6.7, -16.048], [5.761, 4.235, -16.047], [2.915, 4.236, -16.047], [4.338, 1.735, -16.023], [10.153, 6.718, -16.023], [7.214, 6.718, -16.023], [7.231, 1.709, -16.015], [8.684, 4.226, -16.016], [1.445, 1.709, -16.016], [8.685, 0.877, -15.25], [7.238, 3.383, -15.251], [10.132, 3.383, -15.25], [5.803, 0.884, -15.213], [2.874, 0.884, -15.214], [8.685, 5.876, -15.214], [11.588, 5.889, -15.222], [4.339, 3.393, -15.222], [5.779, 5.887, -15.222], [4.339, 6.777, -13.962], [2.851, 4.198, -13.964], [5.828, 4.195, -13.962], [4.338, 1.651, -13.925], [10.081, 6.76, -13.924], [7.286, 6.759, -13.924], [7.262, 1.726, -13.872], [1.415, 1.726, -13.875], [8.685, 4.19, -13.874], [-0.003, 0.548, -11.942], [1.729, 3.549, -11.945], [6.954, 3.545, -11.944], [8.684, 7.562, -11.936], [4.344, 0.008, -9.294], [6.547, 3.756, -9.26], [8.695, 0.041, -9.269], [10.846, 3.758, -9.269], [6.508, 1.255, -8.416], [8.696, 5.04, -8.416], [2.186, 1.258, -8.414], [4.349, 5.03, -8.51], [6.519, 1.255, -5.757], [8.692, 5.018, -5.757], [2.173, 1.255, -5.757], [4.346, 5.018, -5.757], [0.0, 0.0, -4.877], [2.173, 3.764, -4.877], [4.346, 0.0, -4.877], [6.519, 3.764, -4.877], [0.0, 0.0, -2.212], [2.173, 3.764, -2.212], [4.346, 0.0, -2.212], [6.519, 3.764, -2.212], [6.519, 1.255, -1.332], [8.692, 5.018, -1.332], [2.173, 1.255, -1.332], [4.346, 5.018, -1.332], [6.519, 1.255, 1.332], [8.692, 5.018, 1.332], [2.173, 1.255, 1.332], [4.346, 5.018, 1.332], [0.0, 0.0, 2.212], [2.173, 3.764, 2.212], [4.346, 0.0, 2.212], [6.519, 3.764, 2.212], [0.0, 0.0, 4.877], [2.173, 3.764, 4.877], [4.346, 0.0, 4.877], [6.519, 3.764, 4.877], [6.519, 1.255, 5.757], [8.692, 5.018, 5.757], [2.173, 1.255, 5.757], [4.346, 5.018, 5.757], [6.483, 1.326, 8.411], [8.815, 5.083, 8.338], [2.088, 1.202, 8.462], [4.402, 4.943, 8.411], [12.903, 7.443, 9.268], [6.678, 3.847, 9.297], [8.683, 7.534, 9.328], [10.873, 3.748, 9.33], [12.286, 7.083, 11.816], [7.468, 4.3, 11.852], [8.778, 6.913, 11.907], [10.387, 4.133, 11.909], [4.588, 4.486, 12.228], [6.19, 1.711, 12.226], [1.791, 1.021, 12.266], [8.967, 5.164, 14.212], [6.107, 0.217, 14.263], [3.252, 5.159, 14.263], [4.688, 2.694, 14.264], [6.023, 5.157, 14.279], [7.49, 2.616, 14.279], [1.754, 2.58, 14.286], [3.124, 0.207, 14.286], [0.381, 0.207, 14.299], [8.986, 6.854, 15.53], [10.44, 4.334, 15.53], [7.536, 4.338, 15.547], [11.895, 6.853, 15.553], [3.217, 1.843, 15.597], [8.975, 1.854, 15.602], [6.105, 6.826, 15.602], [6.087, 1.823, 15.616], [4.635, 4.339, 15.617], [8.993, 5.178, 16.333], [6.092, 0.123, 16.367], [3.165, 5.191, 16.367], [7.552, 2.682, 16.379], [1.748, 2.688, 16.38], [3.215, 0.148, 16.38], [6.11, 5.178, 16.38], [0.289, 0.152, 16.388], [4.64, 2.664, 16.388], [3.199, 1.832, 17.791], [6.097, 6.847, 17.795], [4.642, 4.341, 17.787], [8.991, 1.834, 17.796], [11.884, 6.846, 17.792], [10.434, 4.346, 17.782], [6.094, 1.827, 17.786], [8.994, 6.84, 17.782], [7.546, 4.342, 17.783], [4.646, 2.669, 19.196], [3.2, 0.159, 19.194], [6.095, 5.177, 19.195], [1.749, 2.672, 19.195], [0.3, 0.16, 19.198], [3.194, 5.178, 19.193], [7.542, 2.67, 19.195], [6.093, 0.158, 19.193], [8.991, 5.178, 19.189], [3.197, 1.832, 20.616], [6.095, 6.851, 20.618], [4.646, 4.342, 20.616], [8.993, 1.833, 20.618], [11.89, 6.851, 20.616], [10.44, 4.342, 20.612], [6.095, 1.832, 20.615], [8.992, 6.85, 20.612], [7.544, 4.342, 20.613], [4.646, 2.671, 22.014], [3.198, 0.161, 22.015], [6.094, 5.18, 22.015], [1.749, 2.671, 22.015], [0.3, 0.161, 22.016], [3.197, 5.18, 22.015], [7.543, 2.67, 22.015], [6.094, 0.161, 22.014], [8.992, 5.18, 22.014], [3.197, 1.835, 22.797], [6.095, 6.853, 22.798], [4.646, 4.344, 22.797], [8.992, 1.835, 22.798], [11.889, 6.853, 22.797], [10.441, 4.344, 22.796], [6.094, 1.835, 22.796], [8.992, 6.853, 22.796], [7.543, 4.344, 22.796], [4.645, 2.67, 24.198], [3.197, 0.161, 24.198], [6.094, 5.179, 24.198], [1.748, 2.671, 24.198], [0.299, 0.161, 24.199], [3.196, 5.18, 24.198], [7.542, 2.67, 24.198], [6.094, 0.161, 24.197], [8.991, 5.18, 24.197], [3.197, 1.836, 25.608], [6.095, 6.854, 25.608], [4.646, 4.345, 25.608], [8.993, 1.835, 25.608], [11.89, 6.854, 25.608], [10.441, 4.345, 25.608], [6.095, 1.836, 25.607], [8.993, 6.854, 25.607], [7.544, 4.345, 25.608], [4.643, 2.67, 27.018], [3.194, 0.16, 27.018], [6.092, 5.179, 27.02], [1.745, 2.67, 27.019], [0.297, 0.161, 27.02], [3.194, 5.179, 27.02], [7.541, 2.67, 27.019], [6.092, 0.16, 27.018], [8.989, 5.179, 27.019], [3.194, 1.834, 28.417], [6.092, 6.852, 28.421], [4.643, 4.343, 28.421], [8.99, 1.833, 28.422], [11.887, 6.852, 28.421], [10.438, 4.343, 28.422], [6.092, 1.834, 28.417], [8.99, 6.852, 28.417], [7.541, 4.343, 28.422], [4.643, 2.669, 29.199], [3.194, 0.159, 29.199], [6.092, 5.178, 29.204], [1.745, 2.669, 29.202], [0.297, 0.159, 29.204], [3.195, 5.178, 29.204], [7.541, 2.669, 29.202], [6.092, 0.159, 29.199], [8.99, 5.177, 29.202], [3.194, 1.833, 30.595], [6.092, 6.851, 30.604], [4.644, 4.342, 30.604], [8.99, 1.833, 30.606], [11.887, 6.851, 30.604], [10.438, 4.342, 30.606], [6.092, 1.833, 30.595], [8.99, 6.851, 30.595], [7.542, 4.342, 30.606], [4.644, 2.674, 32.015], [3.194, 0.162, 32.015], [6.095, 5.18, 32.027], [1.743, 2.674, 32.024], [0.298, 0.165, 32.027], [3.194, 5.18, 32.027], [7.546, 2.674, 32.024], [6.095, 0.162, 32.015], [8.991, 5.177, 32.024], [3.197, 1.835, 33.41], [6.093, 6.853, 33.436], [4.646, 4.346, 33.436], [8.992, 1.834, 33.446], [11.89, 6.853, 33.436], [10.441, 4.345, 33.447], [6.094, 1.834, 33.41], [8.992, 6.854, 33.41], [7.542, 4.345, 33.446]]}, "structure_relaxed_in_r2scan": {"lattice_angstrom": [[8.692, 0.0, 0.0], [4.346, 7.528, 0.0], [4.652, 3.467, 50.824]], "species": ["B", "B", "B", "B", "B", "B", "B", "B", "B", "B", "B", "B", "B", "B", "B", "B", "B", "B", "Ru", "Ru", "Ru", "Ru", "Ru", "Ru", "Ru", "Ru", "Ru", "Se", "Se", "Se", "Se", "Cd", "Cd", "Cd", "Cd", "Se", "Se", "Se", "Se", "Cd", "Cd", "Cd", "Cd", "Se", "Se", "Se", "Se", "Cd", "Cd", "Cd", "Cd", "Se", "Se", "Se", "Se", "Cd", "Cd", "Cd", "Cd", "Se", "Se", "Se", "Se", "Cd", "Cd", "Cd", "Cd", "Se", "Se", "Se", "Se", "Cd", "Cd", "Cd", "Cd", "Se", "Se", "Se", "Se", "Cd", "Cd", "Cd", "Cd", "Se", "Se", "Se", "Ru", "Ru", "Ru", "Ru", "Ru", "Ru", "Ru", "Ru", "Ru", "B", "B", "B", "B", "B", "B", "B", "B", "B", "B", "B", "B", "B", "B", "B", "B", "B", "B", "Ru", "Ru", "Ru", "Ru", "Ru", "Ru", "Ru", "Ru", "Ru", "B", "B", "B", "B", "B", "B", "B", "B", "B", "Ru", "Ru", "Ru", "Ru", "Ru", "Ru", "Ru", "Ru", "Ru", "B", "B", "B", "B", "B", "B", "B", "B", "B", "B", "B", "B", "B", "B", "B", "B", "B", "B", "Ru", "Ru", "Ru", "Ru", "Ru", "Ru", "Ru", "Ru", "Ru", "B", "B", "B", "B", "B", "B", "B", "B", "B", "Ru", "Ru", "Ru", "Ru", "Ru", "Ru", "Ru", "Ru", "Ru", "B", "B", "B", "B", "B", "B", "B", "B", "B", "B", "B", "B", "B", "B", "B", "B", "B", "B", "Ru", "Ru", "Ru", "Ru", "Ru", "Ru", "Ru", "Ru", "Ru", "B", "B", "B", "B", "B", "B", "B", "B", "B", "Ru", "Ru", "Ru", "Ru", "Ru", "Ru", "Ru", "Ru", "Ru"], "cartesian_positions_angstrom": [[4.339, 6.704, -16.038], [5.765, 4.233, -16.038], [2.913, 4.234, -16.034], [4.334, 1.732, -16.015], [10.149, 6.715, -16.015], [7.214, 6.717, -16.012], [7.231, 1.708, -15.988], [8.681, 4.216, -15.98], [1.436, 1.71, -15.98], [8.672, 0.876, -15.216], [7.231, 3.372, -15.216], [10.127, 3.38, -15.2], [5.782, 0.872, -15.21], [2.874, 0.877, -15.203], [8.679, 5.878, -15.203], [11.58, 5.893, -15.235], [4.338, 3.382, -15.236], [5.778, 5.888, -15.23], [4.337, 6.75, -13.934], [2.905, 4.228, -13.93], [5.804, 4.209, -13.934], [4.339, 1.662, -13.906], [10.09, 6.754, -13.906], [7.295, 6.763, -13.897], [7.239, 1.714, -13.858], [1.427, 1.704, -13.837], [8.671, 4.211, -13.838], [0.005, 0.51, -11.926], [1.756, 3.562, -11.95], [6.926, 3.57, -11.928], [8.701, 7.573, -11.931], [4.371, 0.024, -9.284], [6.547, 3.779, -9.277], [8.713, 0.031, -9.282], [10.834, 3.755, -9.278], [6.532, 1.27, -8.407], [8.699, 5.052, -8.406], [2.196, 1.259, -8.406], [4.338, 5.024, -8.481], [6.519, 1.255, -5.757], [8.692, 5.018, -5.757], [2.173, 1.255, -5.757], [4.346, 5.018, -5.757], [0.0, 0.0, -4.877], [2.173, 3.764, -4.877], [4.346, 0.0, -4.877], [6.519, 3.764, -4.877], [0.0, 0.0, -2.212], [2.173, 3.764, -2.212], [4.346, 0.0, -2.212], [6.519, 3.764, -2.212], [6.519, 1.255, -1.332], [8.692, 5.018, -1.332], [2.173, 1.255, -1.332], [4.346, 5.018, -1.332], [6.519, 1.255, 1.332], [8.692, 5.018, 1.332], [2.173, 1.255, 1.332], [4.346, 5.018, 1.332], [0.0, 0.0, 2.212], [2.173, 3.764, 2.212], [4.346, 0.0, 2.212], [6.519, 3.764, 2.212], [0.0, 0.0, 4.877], [2.173, 3.764, 4.877], [4.346, 0.0, 4.877], [6.519, 3.764, 4.877], [6.519, 1.255, 5.757], [8.692, 5.018, 5.757], [2.173, 1.255, 5.757], [4.346, 5.018, 5.757], [6.484, 1.351, 8.434], [8.808, 5.079, 8.352], [2.15, 1.235, 8.471], [4.418, 4.933, 8.434], [12.962, 7.479, 9.136], [6.684, 3.853, 9.325], [8.706, 7.536, 9.341], [10.886, 3.763, 9.34], [12.477, 7.196, 11.709], [7.457, 4.294, 11.924], [8.806, 6.908, 11.953], [10.397, 4.155, 11.954], [4.577, 4.653, 12.182], [6.32, 1.625, 12.184], [1.844, 1.053, 12.297], [8.98, 5.172, 14.202], [6.108, 0.218, 14.274], [3.254, 5.162, 14.275], [4.678, 2.688, 14.307], [6.002, 5.161, 14.293], [7.482, 2.599, 14.293], [1.762, 2.577, 14.301], [3.123, 0.219, 14.301], [0.361, 0.196, 14.316], [8.979, 6.839, 15.567], [10.423, 4.338, 15.568], [7.529, 4.334, 15.567], [11.869, 6.84, 15.598], [3.204, 1.838, 15.64], [8.964, 1.848, 15.63], [6.094, 6.82, 15.631], [6.066, 1.82, 15.644], [4.62, 4.324, 15.644], [8.982, 5.173, 16.346], [6.082, 0.126, 16.399], [3.161, 5.186, 16.4], [7.538, 2.679, 16.411], [1.739, 2.691, 16.417], [3.211, 0.143, 16.417], [6.1, 5.17, 16.411], [0.277, 0.147, 16.427], [4.638, 2.665, 16.417], [3.19, 1.83, 17.806], [6.09, 6.846, 17.804], [4.633, 4.341, 17.802], [8.984, 1.832, 17.804], [11.876, 6.844, 17.807], [10.424, 4.346, 17.795], [6.087, 1.823, 17.802], [8.986, 6.835, 17.794], [7.538, 4.34, 17.792], [4.64, 2.666, 19.215], [3.196, 0.153, 19.215], [6.087, 5.172, 19.212], [1.741, 2.672, 19.214], [0.29, 0.155, 19.215], [3.184, 5.172, 19.214], [7.534, 2.667, 19.212], [6.082, 0.152, 19.214], [8.98, 5.172, 19.21], [3.19, 1.829, 20.617], [6.088, 6.846, 20.616], [4.638, 4.339, 20.617], [8.984, 1.83, 20.616], [11.882, 6.847, 20.618], [10.43, 4.339, 20.615], [6.088, 1.828, 20.617], [8.984, 6.844, 20.615], [7.536, 4.339, 20.614], [4.639, 2.666, 22.013], [3.19, 0.156, 22.013], [6.087, 5.175, 22.013], [1.741, 2.666, 22.013], [0.293, 0.156, 22.014], [3.19, 5.175, 22.014], [7.536, 2.665, 22.013], [6.087, 0.156, 22.014], [8.984, 5.174, 22.015], [3.19, 1.83, 22.795], [6.088, 6.848, 22.795], [4.639, 4.339, 22.796], [8.985, 1.829, 22.794], [11.883, 6.848, 22.796], [10.433, 4.338, 22.795], [6.088, 1.829, 22.795], [8.985, 6.848, 22.795], [7.536, 4.338, 22.794], [4.64, 2.666, 24.196], [3.19, 0.157, 24.196], [6.089, 5.175, 24.196], [1.742, 2.666, 24.196], [0.294, 0.157, 24.197], [3.19, 5.175, 24.197], [7.537, 2.666, 24.195], [6.088, 0.157, 24.196], [8.985, 5.175, 24.196], [3.194, 1.831, 25.605], [6.09, 6.849, 25.605], [4.642, 4.342, 25.605], [8.988, 1.831, 25.605], [11.887, 6.849, 25.605], [10.437, 4.34, 25.606], [6.091, 1.831, 25.606], [8.988, 6.849, 25.605], [7.539, 4.34, 25.606], [4.64, 2.668, 27.009], [3.191, 0.157, 27.009], [6.09, 5.176, 27.012], [1.742, 2.666, 27.01], [0.295, 0.158, 27.012], [3.192, 5.176, 27.012], [7.539, 2.667, 27.01], [6.09, 0.156, 27.009], [8.986, 5.175, 27.01], [3.192, 1.831, 28.41], [6.09, 6.849, 28.416], [4.641, 4.34, 28.415], [8.987, 1.831, 28.417], [11.885, 6.849, 28.416], [10.436, 4.34, 28.416], [6.09, 1.831, 28.409], [8.987, 6.849, 28.41], [7.539, 4.34, 28.417], [4.642, 2.668, 29.19], [3.193, 0.158, 29.19], [6.09, 5.177, 29.195], [1.744, 2.667, 29.193], [0.296, 0.158, 29.195], [3.192, 5.176, 29.194], [7.539, 2.667, 29.191], [6.091, 0.158, 29.191], [8.988, 5.177, 29.193], [3.192, 1.83, 30.586], [6.091, 6.85, 30.598], [4.641, 4.342, 30.596], [8.986, 1.831, 30.599], [11.886, 6.848, 30.596], [10.437, 4.34, 30.598], [6.092, 1.832, 30.586], [8.987, 6.849, 30.587], [7.538, 4.339, 30.599], [4.643, 2.672, 31.988], [3.188, 0.156, 31.99], [6.092, 5.177, 32.002], [1.742, 2.668, 31.994], [0.296, 0.159, 32.001], [3.192, 5.176, 32.002], [7.541, 2.668, 31.998], [6.095, 0.156, 31.988], [8.987, 5.174, 31.994], [3.194, 1.831, 33.385], [6.084, 6.845, 33.429], [4.643, 4.347, 33.422], [8.988, 1.827, 33.427], [11.892, 6.847, 33.422], [10.437, 4.341, 33.423], [6.092, 1.832, 33.387], [8.989, 6.85, 33.386], [7.536, 4.342, 33.427]]}}, {"contact_face": "(0001)", "contact_strains_percent": [-2.2, -2.2], "area_angstrom2": 49.1, "formula": "B56Cd21Ru42Se24", "electron_barrier_eV": -0.14, "hole_barrier_eV": 1.55, "interface_energy_J_per_m2": 1.0, "rough_electron_barrier_at_the_opposite_face_eV": -0.23, "k_mesh": [4, 4, 1], "largest_force_eV_per_angstrom": 0.051, "relaxation_settled": true, "thickest_mixed_layer_angstrom": 0.0, "contact_atoms": 98, "contact_atoms_over_3.6_angstrom_from_the_semiconductors": 81, "structure_from_the_learned_potential": {"lattice_angstrom": [[6.519, 3.764, 0.0], [-6.519, 3.764, 0.0], [-4.497, -0.779, 44.592]], "species": ["B", "B", "B", "B", "B", "B", "B", "B", "B", "B", "B", "B", "B", "B", "Ru", "Ru", "Ru", "Ru", "Ru", "Ru", "Ru", "Se", "Se", "Se", "Se", "Cd", "Cd", "Cd", "Se", "Se", "Se", "Cd", "Cd", "Cd", "Se", "Se", "Se", "Cd", "Cd", "Cd", "Se", "Se", "Se", "Cd", "Cd", "Cd", "Se", "Se", "Se", "Cd", "Cd", "Cd", "Se", "Se", "Se", "Cd", "Cd", "Cd", "Se", "Se", "Se", "Cd", "Cd", "Cd", "Se", "Se", "Ru", "Ru", "Ru", "Ru", "Ru", "Ru", "Ru", "B", "B", "B", "B", "B", "B", "B", "B", "B", "B", "B", "B", "B", "B", "Ru", "Ru", "Ru", "Ru", "Ru", "Ru", "Ru", "B", "B", "B", "B", "B", "B", "B", "Ru", "Ru", "Ru", "Ru", "Ru", "Ru", "Ru", "B", "B", "B", "B", "B", "B", "B", "B", "B", "B", "B", "B", "B", "B", "Ru", "Ru", "Ru", "Ru", "Ru", "Ru", "Ru", "B", "B", "B", "B", "B", "B", "B", "Ru", "Ru", "Ru", "Ru", "Ru", "Ru", "Ru"], "cartesian_positions_angstrom": [[-2.033, 2.026, -16.056], [0.781, 1.507, -16.047], [2.634, 3.656, -16.03], [-2.948, 4.731, -16.023], [-1.092, 6.883, -16.014], [-0.148, 4.189, -16.016], [1.707, 6.35, -16.016], [-1.698, 3.659, -15.269], [-0.794, 0.976, -15.258], [3.88, 2.584, -15.244], [2.941, 5.271, -15.243], [1.084, 3.094, -15.238], [-4.475, 4.194, -15.228], [0.138, 5.802, -15.223], [-2.024, 2.097, -13.964], [0.76, 1.439, -13.951], [2.616, 3.665, -13.882], [1.65, 6.335, -13.881], [-2.895, 4.735, -13.87], [-1.095, 6.916, -13.858], [-0.136, 4.166, -13.864], [3.809, 2.621, -11.962], [1.468, 4.677, -11.913], [-1.759, 3.377, -11.909], [-6.045, 3.938, -11.879], [2.186, 3.742, -9.405], [-2.162, 3.742, -9.228], [0.01, 7.506, -9.218], [2.197, 1.269, -8.45], [-2.184, 1.216, -8.449], [0.019, 4.996, -8.428], [2.173, 1.255, -5.757], [-2.173, 1.255, -5.757], [0.0, 5.018, -5.757], [-2.173, 3.764, -4.877], [0.0, 0.0, -4.877], [2.173, 3.764, -4.877], [-2.173, 3.764, -2.212], [0.0, 0.0, -2.212], [2.173, 3.764, -2.212], [2.173, 1.255, -1.332], [-2.173, 1.255, -1.332], [0.0, 5.018, -1.332], [2.173, 1.255, 1.332], [-2.173, 1.255, 1.332], [0.0, 5.018, 1.332], [-2.173, 3.764, 2.212], [0.0, 0.0, 2.212], [2.173, 3.764, 2.212], [-2.173, 3.764, 4.877], [0.0, 0.0, 4.877], [2.173, 3.764, 4.877], [2.173, 1.255, 5.757], [-2.173, 1.255, 5.757], [0.0, 5.018, 5.757], [2.176, 1.259, 8.343], [-2.171, 1.257, 8.438], [0.002, 5.02, 8.449], [0.044, 0.029, 9.314], [2.178, 3.718, 9.318], [-2.216, 3.789, 9.318], [0.62, 0.455, 11.871], [2.263, 2.997, 11.872], [-2.874, 4.072, 11.873], [-2.168, 1.257, 12.206], [0.005, 5.016, 12.297], [2.177, 1.255, 14.221], [-0.677, 1.763, 14.273], [4.047, 3.473, 14.274], [-3.352, 2.291, 14.275], [0.309, 6.564, 14.3], [-1.486, 4.509, 14.3], [1.194, 3.982, 14.3], [-4.638, 3.402, 15.557], [0.928, 2.322, 15.558], [-2.792, 5.57, 15.557], [-1.859, 2.892, 15.605], [5.615, 3.934, 15.605], [2.78, 4.469, 15.605], [0.006, 5.019, 15.675], [2.179, 1.256, 16.35], [-0.602, 1.799, 16.382], [4.04, 3.393, 16.382], [-3.418, 2.341, 16.382], [0.338, 6.654, 16.403], [-1.575, 4.49, 16.403], [1.256, 3.916, 16.403], [0.004, 5.019, 17.834], [-4.647, 3.412, 17.819], [5.594, 3.946, 17.818], [2.8, 4.479, 17.819], [-2.797, 5.558, 17.819], [0.938, 2.324, 17.819], [-1.861, 2.868, 17.819], [1.248, 3.942, 19.241], [-3.41, 2.332, 19.238], [0.317, 6.637, 19.241], [4.041, 3.408, 19.238], [-1.551, 4.484, 19.241], [2.178, 1.257, 19.238], [-0.616, 1.795, 19.238], [0.0, 5.02, 20.677], [-4.655, 3.408, 20.671], [5.588, 3.945, 20.672], [2.795, 4.482, 20.671], [-2.794, 5.558, 20.671], [0.932, 2.331, 20.671], [-1.862, 2.87, 20.672], [1.241, 3.945, 22.089], [-3.415, 2.332, 22.089], [0.31, 6.633, 22.09], [4.036, 3.407, 22.09], [-1.553, 4.483, 22.09], [2.173, 1.256, 22.092], [-0.621, 1.794, 22.09], [-0.001, 5.02, 22.87], [-4.657, 3.407, 22.869], [5.588, 3.944, 22.868], [2.793, 4.482, 22.868], [-2.795, 5.558, 22.869], [0.931, 2.331, 22.869], [-1.863, 2.869, 22.868], [1.242, 3.945, 24.284], [-3.415, 2.332, 24.286], [0.311, 6.634, 24.286], [4.035, 3.408, 24.287], [-1.553, 4.483, 24.286], [2.173, 1.257, 24.292], [-0.621, 1.794, 24.288], [0.001, 5.022, 25.713], [-4.653, 3.413, 25.717], [5.59, 3.948, 25.715], [2.797, 4.486, 25.714], [-2.796, 5.563, 25.719], [0.935, 2.332, 25.718], [-1.861, 2.871, 25.714], [1.245, 3.943, 27.132], [-3.412, 2.338, 27.136], [0.315, 6.636, 27.135], [4.043, 3.41, 27.141], [-1.557, 4.484, 27.134], [2.176, 1.26, 27.158], [-0.617, 1.796, 27.14]]}, "structure_relaxed_in_r2scan": {"lattice_angstrom": [[6.519, 3.764, 0.0], [-6.519, 3.764, 0.0], [-4.556, -0.781, 44.51]], "species": ["B", "B", "B", "B", "B", "B", "B", "B", "B", "B", "B", "B", "B", "B", "Ru", "Ru", "Ru", "Ru", "Ru", "Ru", "Ru", "Se", "Se", "Se", "Se", "Cd", "Cd", "Cd", "Se", "Se", "Se", "Cd", "Cd", "Cd", "Se", "Se", "Se", "Cd", "Cd", "Cd", "Se", "Se", "Se", "Cd", "Cd", "Cd", "Se", "Se", "Se", "Cd", "Cd", "Cd", "Se", "Se", "Se", "Cd", "Cd", "Cd", "Se", "Se", "Se", "Cd", "Cd", "Cd", "Se", "Se", "Ru", "Ru", "Ru", "Ru", "Ru", "Ru", "Ru", "B", "B", "B", "B", "B", "B", "B", "B", "B", "B", "B", "B", "B", "B", "Ru", "Ru", "Ru", "Ru", "Ru", "Ru", "Ru", "B", "B", "B", "B", "B", "B", "B", "Ru", "Ru", "Ru", "Ru", "Ru", "Ru", "Ru", "B", "B", "B", "B", "B", "B", "B", "B", "B", "B", "B", "B", "B", "B", "Ru", "Ru", "Ru", "Ru", "Ru", "Ru", "Ru", "B", "B", "B", "B", "B", "B", "B", "Ru", "Ru", "Ru", "Ru", "Ru", "Ru", "Ru"], "cartesian_positions_angstrom": [[-1.978, 2.03, -16.033], [0.83, 1.503, -16.038], [2.7, 3.641, -15.994], [-2.887, 4.738, -15.982], [-1.04, 6.871, -15.972], [-0.097, 4.188, -15.987], [1.762, 6.346, -16.001], [-1.637, 3.662, -15.239], [-0.742, 0.976, -15.242], [3.939, 2.587, -15.201], [2.998, 5.266, -15.225], [1.137, 3.087, -15.233], [-4.427, 4.198, -15.225], [0.201, 5.796, -15.176], [-1.986, 2.074, -13.933], [0.814, 1.459, -13.932], [2.615, 3.686, -13.846], [1.745, 6.369, -13.868], [-2.874, 4.68, -13.832], [-0.974, 6.943, -13.822], [-0.073, 4.143, -13.85], [3.897, 2.63, -12.034], [1.509, 4.612, -11.877], [-1.84, 3.365, -11.91], [-6.014, 3.984, -11.877], [2.141, 3.71, -9.398], [-2.191, 3.74, -9.235], [-0.051, 7.504, -9.25], [2.154, 1.246, -8.433], [-2.231, 1.215, -8.428], [-0.02, 5.001, -8.402], [2.173, 1.255, -5.757], [-2.173, 1.255, -5.757], [0.0, 5.018, -5.757], [-2.173, 3.764, -4.877], [0.0, 0.0, -4.877], [2.173, 3.764, -4.877], [-2.173, 3.764, -2.212], [0.0, 0.0, -2.212], [2.173, 3.764, -2.212], [2.173, 1.255, -1.332], [-2.173, 1.255, -1.332], [0.0, 5.018, -1.332], [2.173, 1.255, 1.332], [-2.173, 1.255, 1.332], [0.0, 5.018, 1.332], [-2.173, 3.764, 2.212], [0.0, 0.0, 2.212], [2.173, 3.764, 2.212], [-2.173, 3.764, 4.877], [0.0, 0.0, 4.877], [2.173, 3.764, 4.877], [2.173, 1.255, 5.757], [-2.173, 1.255, 5.757], [0.0, 5.018, 5.757], [2.179, 1.256, 8.35], [-2.166, 1.256, 8.458], [0.005, 5.02, 8.472], [0.045, 0.027, 9.311], [2.183, 3.718, 9.308], [-2.21, 3.783, 9.311], [0.631, 0.475, 11.885], [2.272, 2.999, 11.885], [-2.877, 4.072, 11.888], [-2.166, 1.253, 12.225], [0.005, 5.028, 12.281], [2.179, 1.258, 14.183], [-0.68, 1.752, 14.262], [4.041, 3.485, 14.262], [-3.344, 2.302, 14.261], [0.304, 6.567, 14.274], [-1.484, 4.519, 14.275], [1.199, 4.0, 14.276], [-4.644, 3.412, 15.556], [0.924, 2.32, 15.552], [-2.804, 5.568, 15.558], [-1.862, 2.896, 15.601], [5.608, 3.932, 15.605], [2.774, 4.474, 15.604], [0.001, 5.02, 15.67], [2.173, 1.259, 16.331], [-0.606, 1.798, 16.381], [4.034, 3.395, 16.383], [-3.422, 2.345, 16.381], [0.335, 6.65, 16.395], [-1.575, 4.495, 16.395], [1.248, 3.918, 16.395], [0.003, 5.02, 17.814], [-4.65, 3.42, 17.798], [5.591, 3.946, 17.799], [2.796, 4.486, 17.799], [-2.803, 5.561, 17.799], [0.936, 2.324, 17.798], [-1.861, 2.872, 17.798], [1.243, 3.942, 19.222], [-3.415, 2.335, 19.22], [0.316, 6.635, 19.223], [4.036, 3.406, 19.221], [-1.555, 4.487, 19.223], [2.174, 1.258, 19.227], [-0.618, 1.796, 19.224], [0.001, 5.021, 20.642], [-4.653, 3.409, 20.638], [5.589, 3.945, 20.636], [2.794, 4.484, 20.638], [-2.793, 5.559, 20.639], [0.934, 2.332, 20.638], [-1.862, 2.872, 20.637], [1.242, 3.945, 22.054], [-3.413, 2.331, 22.055], [0.312, 6.633, 22.054], [4.036, 3.407, 22.056], [-1.551, 4.483, 22.056], [2.175, 1.256, 22.06], [-0.62, 1.794, 22.052], [0.0, 5.022, 22.831], [-4.655, 3.407, 22.828], [5.588, 3.945, 22.825], [2.794, 4.483, 22.829], [-2.793, 5.558, 22.831], [0.933, 2.332, 22.828], [-1.862, 2.87, 22.827], [1.241, 3.943, 24.245], [-3.416, 2.331, 24.247], [0.312, 6.636, 24.245], [4.037, 3.407, 24.248], [-1.552, 4.482, 24.247], [2.173, 1.253, 24.254], [-0.619, 1.793, 24.242], [-0.001, 5.025, 25.664], [-4.655, 3.405, 25.67], [5.591, 3.949, 25.658], [2.792, 4.481, 25.662], [-2.795, 5.556, 25.67], [0.928, 2.325, 25.664], [-1.853, 2.86, 25.66], [1.232, 3.935, 27.077], [-3.41, 2.33, 27.081], [0.311, 6.641, 27.083], [4.045, 3.407, 27.087], [-1.556, 4.474, 27.082], [2.167, 1.255, 27.109], [-0.616, 1.789, 27.081]]}}], "notes_on_the_results": {"notes": ["in cells 1 and 2 the two interfaces together are rich in the semiconductor's anions, as the search could choose among a face's endings and add atoms; a real contact with fewer to draw on could have another barrier", "at electron barriers under 0.16 eV the Fermi level is inside r²SCAN's own conduction band, whose electrons may hold the barrier up", "the search could add or remove atoms at the chemical potentials given, as if from a reservoir, and the interface energy includes what that gained; had the two crystals been their only source, with pure elements left over, the same cells would give 1.72 J/m², or less if those elements reacted in turn", "the calculated gap is 0.2 to 0.4 eV narrower than the measured one"]}, "run_times": ["structure search with the learned potential PET-MAD, 2 runs (143 to 230 atoms): 1,077 to 1,302 s each on 16 vCPUs (AMD EPYC).", "r²SCAN relaxation in our DFT code, 2 runs (143 to 230 atoms): 373 to 859 s each on 16 vCPUs (AMD EPYC, Intel Xeon).", "r²SCAN single point in our DFT code (230 atoms): 1,357 s on 60 vCPUs (Intel Xeon).", "r²SCAN single point in our DFT code (143 atoms): 205 s on 16 vCPUs (AMD EPYC)."]}